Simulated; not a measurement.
{"formula": "Tl2In3I5", "space_group": "C2/m", "property": "orbital make-up of the electronic states", "method": {"name": "r²SCAN+rVV10, with Löwdin's projections of the states", "program": "our DFT code", "known_error": "In our tests on 61 crystals, our DFT code and VASP agreed within 0.05 eV on a centre and 1 point on a share nine times in ten, but another choice of orbitals often changes a share by 10 to 60% of itself, and typically moves a centre by 0.1 eV, or by 0.3 for an early metal's d and 0.7 for a metal's p."}, "notes": ["Our DFT code projects the states on free atoms' orbitals, made orthogonal by Löwdin's method, and our own script averages over energy, so counts and shares are approximate.", "A shell's centre is the mean energy of the middle 80% of its filled states, over all its element's atoms, and its marks are the means around their 10% and 90% points. Its count includes its share of the bonds, so a formally empty shell has one too.", "Energies are from the valence-band top, and states are counted down to −17 eV. A shell may have gaps between its marks, so its centre is a mean and needn't be a level. Weight in a distant band can pull a mark far out, and the centre too.", "The shares of the highest filled and the lowest empty state are means over any states that are degenerate with them. Those within 0.3 eV can differ, since a flatter band nearby can outweigh that state.", "The rest of the states lies in shells that aren't named, such as most elements' outer s, or in no orbital, as between the atoms.", "These states are calculated without spin–orbit coupling, which would split I 5p, In 5p and Tl 6p.", "The remaining notes are on the crystal's structure and ground state.", "Without spin–orbit coupling, the gap in r²SCAN+rVV10 of a halide of Tl or Pb is typically about 10% too narrow.", "With spin–orbit coupling a gap in r²SCAN+rVV10 is usually too narrow, so it needn't be nearer the real one than the gap without."], "values": {"filled_shells": {"Tl 6s": {"electrons_per_atom": 2.0, "centre_eV": -4.95, "lower_mark_eV": -5.9, "upper_mark_eV": -1.5}, "Tl 6p": {"electrons_per_atom": 1.0, "centre_eV": null, "lower_mark_eV": null, "upper_mark_eV": -1.5}, "In 5s": {"electrons_per_atom": 1.9, "centre_eV": -3.23, "lower_mark_eV": -5.0, "upper_mark_eV": -0.6}, "In 5p": {"electrons_per_atom": 1.0, "centre_eV": null, "lower_mark_eV": null, "upper_mark_eV": -1.6}, "I 5p": {"electrons_per_atom": 5.2, "centre_eV": -2.6, "lower_mark_eV": -4.5, "upper_mark_eV": -1.2}}, "shares_within_0.3_eV_of_the_valence_band_top_percent": {"I 5p": 50, "In 5s": 39, "Tl 6s": 4, "In 5p": 3, "Tl 6p": 3, "the rest": 2}, "shares_within_0.3_eV_of_the_conduction_band_bottom_percent": {"In 5p": 49, "Tl 6p": 31, "I 5p": 3, "In 5s": 1, "the rest": 16}, "shares_of_the_highest_filled_state_percent": {"I 5p": 53, "In 5s": 38, "Tl 6s": 6, "In 5p": 1, "the rest": 1}, "shares_of_the_lowest_empty_state_percent": {"In 5p": 53, "Tl 6p": 30, "the rest": 18}}, "structure": {"cell": {"a": 16.217, "b": 4.89, "c": 11.959, "beta": 119.46}, "sites": [["Tl", "4i", 0.3991, 0, 0.6014], ["In", "2a", 0, 0, 0], ["In", "4i", 0.1976, 0, 0.8], ["I", "2c", 0, 0, 0.5], ["I", "4i", 0.2011, 0, 0.2971], ["I", "4i", 0.3994, 0, 0.0976]], "relaxed_in": "r²SCAN+rVV10", "starting_structure": "a calculated one from the Alexandria database"}, "ground_state": {"method": "r²SCAN+rVV10", "program": "our DFT code", "energy_above_hull_meV_per_atom": 46, "magnetic_order": "none"}, "notes_on_the_results": {"notes": ["Part of Tl 6p lies far down, among the s bands, which pull its lower mark down to −12.8 eV, and can pull its centre too, which comes out at −4.19 eV, so neither is given as a value.", "Part of In 5p lies far down, among the s bands, which pull its lower mark down to −12.8 eV, and can pull its centre too, which comes out at −4.09 eV, so neither is given as a value."]}, "run_times": {"this_property": ["Our DFT code, r²SCAN+rVV10 single point with density of states (10 atoms, 6×6×6 k-mesh, 12×12×12 k-mesh for the density of states): 1.9 min on 16 vCPUs (Intel Xeon)."]}}